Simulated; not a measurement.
{"formula": "Ba3As2P4O16", "space_group": "C2/c", "property": "point defect", "of": {"defect": "interstitial As"}, "method": {"name": "r²SCAN supercell at one k-point, searched from several starting structures in PBEsol, corrected for its size, and set against HSE06's band edges", "program": "VASP 6.6.1, with our DFT code for the band edges and the permittivity, and pydefect 0.10.1 for the correction"}, "notes": ["Charges from +3 to −3 were calculated, in a supercell of 100 atoms whose images lie 11.2 Å apart. There, at one mean-value k-point, away from Γ, VASP relaxed 23 defect structures with PBEsol, and then, with r²SCAN, the best at each charge that the defect held. A relaxation stops, often at its first step in the second functional, once it is predicted to gain under 4 meV more in the first or 8 meV in the second, and that gain is counted. One that runs out of steps may have up to 50 meV left. The size correction (after Kumagai and Oba) uses a static permittivity of 7.0 to 10.0 by axis.", "The remaining notes are on the crystal's structure and ground state.", "The gap in r²SCAN is typically 20 to 30% too narrow, by our tests."], "caution": "Some of these results are doubtful; see the notes after them.", "values": {"host_band_gap_eV": 6.17, "stable_charges": [3, 2, 1, 0, -1, -3], "further_charges_may_be_stable": true, "transition_levels": [{"charges": "+3/+2", "above_valence_band_eV": 2.44, "below_conduction_band_eV": 3.72}, {"charges": "+2/+1", "above_valence_band_eV": 2.46, "below_conduction_band_eV": 3.71}, {"charges": "+1/0", "above_valence_band_eV": 2.77, "below_conduction_band_eV": 3.4}, {"charges": "0/-1", "above_valence_band_eV": 3.25, "below_conduction_band_eV": 2.92}, {"charges": "-1/-3", "above_valence_band_eV": 3.82, "below_conduction_band_eV": 2.35}], "formation_energy_with_fermi_level_at_valence_band_top_eV": {"+3": -4.35, "+2": -1.91, "+1": 0.55, "0": 3.31, "-1": 6.56, "-2": 10.67, "-3": 14.19}, "formation_energy_with_fermi_level_in_mid_gap_eV": 3.31, "growth_for_these_energies": {"favours_the_defect": "most", "chemical_potentials_from_elements_at_0_K_eV": {"As": 0.0}, "in_equilibrium_with": ["elemental As"]}, "opposite_growth": {"chemical_potentials_from_elements_at_0_K_eV": {"As": -1.5}, "in_equilibrium_with": ["solid Ba₂P₂O₇ from the Materials Project", "solid BaAs₂O₆ (structure by analogy)", "solid BaP₂O₆ from the Materials Project"], "adds_to_formation_energy_eV": 1.5}, "unpaired_electrons": {"+3": 0, "+2": 1, "+1": 0, "0": 1, "-1": 0, "-3": 0}, "capture_of_a_carrier": {"charge_before": -1, "captures": "hole", "zero_phonon_line_eV": 3.25, "relaxation_energy_eV": 1.64, "mean_phonon_energy_meV": null, "huang_rhys_factor": null, "classical_barrier_to_nonradiative_capture_eV": null, "emission_peak_if_radiative_eV": 1.61, "emission_width_at_300_K_eV": 0.75}}, "structure": {"cell": {"a": 20.761, "b": 8.51, "c": 8.934, "beta": 107.73}, "sites": [["Ba", "4e", 0, 0.0321, 0.25], ["Ba", "8f", 0.2125, 0.0695, 0.7742], ["As", "8f", 0.0946, 0.4818, 0.6779], ["P", "8f", 0.1185, 0.2011, 0.0099], ["P", "8f", 0.1413, 0.3057, 0.4436], ["O", "8f", 0.0657, 0.2972, 0.3834], ["O", "8f", 0.0838, 0.07, 0.072], ["O", "8f", 0.0844, 0.3641, 0.0389], ["O", "8f", 0.1027, 0.1924, 0.8319], ["O", "8f", 0.163, 0.381, 0.6169], ["O", "8f", 0.1647, 0.4337, 0.339], ["O", "8f", 0.1823, 0.1588, 0.4561], ["O", "8f", 0.1945, 0.2054, 0.0928]], "relaxed_in": "r²SCAN", "starting_structure": "a guess, made by putting other elements into another crystal's structure, and relaxing or resizing it with learned potentials"}, "ground_state": {"method": "r²SCAN", "program": "our DFT code", "energy_above_hull_meV_per_atom": 0, "magnetic_order": "none"}, "notes_on_the_results": {"notes": ["Aligned by the mean electrostatic potential, HSE06's valence-band top lies 0.79 eV below r²SCAN's, and its conduction-band bottom 0.40 eV above r²SCAN's, whose gap is 4.98 eV with the supercell's settings. Unless it is said below, a deep level stays put while those edges move, so its depth changes by that edge's shift.", "The level (−1/−3) takes more than one electron at once (negative U), and there the charge −2 lies 0.29 eV higher.", "At a charge of +3, it has 3 O at 1.86 to 1.94 Å, and one O atom has moved 1.0 Å towards it. At a charge of +2, with one unpaired electron and 70% of the atoms' spin on one As, it has 2 O at 1.90 to 1.98 Å. At a charge of +1, it has 1 O at 1.95 Å and 1 As at 2.35 Å. At a charge of 0, with one unpaired electron and 74% of the atoms' spin on one As, it has 1 O at 1.93 Å, and one O atom has moved 1.0 Å away from it. At a charge of −1, it has 1 O at 1.90 Å.", "At a charge of −1 the defect can capture a hole from the valence-band top, which frees 3.25 eV. The atoms then rearrange, by 28.8 amu^½ Å in mass-weighted distance, and give 1.64 eV to phonons, so the emission peaks at 1.61 eV. Of that relaxation, 0.36 eV is the correction for the cell's size, mostly for the ions' polarisation beyond it. The motion and its forces are only those within the cell. An atom moves by 1.5 Å or more, so that distance is too long if a like site lies nearer. By the forces that set off that motion, the phonons' mean energy is 40 meV, and so the Huang–Rhys factor is 41. That makes the band 0.60 eV wide at half its height in the cold, and 0.75 eV at 300 K. The two states' parabolas cross 0.39 eV up, which is the classical barrier to capture without light. Any error in HSE06's gap passes into these energies. One pair of parabolas doesn't describe so long a move, so the phonons' energy, the Huang–Rhys factor and the barrier can't be trusted. The hole is taken from its band's edge, though by this method it first traps itself in this crystal, by 1.01 eV, which would lower the zero-phonon line by as much. In our tests in GaN, this method's emission peaks were 0.15 to 0.9 eV too low.", "The search stops at a charge of +3, though the defect has more electrons to lose. So a level may be missing, and the formation energy too high where the Fermi level is low.", "O₂ is taken as no richer than at 1000 K and 1 bar, and all else is at 0 K. With the Fermi level less than 1.45 eV above the valence-band top, or less than 1.44 eV below the conduction-band bottom, its energy is below zero, so it would form until it had pushed the Fermi level back.", "The size correction reaches 1.9 eV, so the energy at a charge of +3 is less sure. The charge +2 is stable by only 0.01 eV, which is within this method's error, so it may not be stable at all. Its structure at a charge of −3 isn't described here, and may differ by bonds that are broken or made. Each charge's spin was chosen at a k-point that splits degenerate levels, and in PBEsol unless another came close there, so a higher one may be the true one. Only its likeliest places were calculated, so a lower one may have been missed. Only the nearest neighbours are listed, so longer bonds may be left out. HSE06 often makes so wide a gap too narrow, by a few tenths of an eV or, in the widest, by over 2 eV, so levels may lie further from one edge or both than is given, and one just inside the true gap may be missed. The edges' error also passes into the formation energies of charged states, and of those with a shallow or localised carrier."], "on_the_method": {"known_error": "This sort of defect wasn't checked systematically, but donors' levels deeper than 0.1 eV were 0.4 eV from measured ones on average, and anion vacancies' 0.6 eV; formation energies were 0.5 eV off for Schottky and Frenkel pairs, nearly all in halides, and a like calculation of neutral oxygen vacancies was 0.8 eV off."}}, "run_times": {"this_property": ["Our DFT code, r²SCAN single point (50 atoms, 15 k-points): 16 s on 16 vCPUs (Intel Xeon).", "Our DFT code, HSE06 single point with band energies (50 atoms, 9 k-points, bands at 3 k-points): 8.6 min on 16 vCPUs (Intel Xeon).", "Our DFT code, r²SCAN single point with band energies (50 atoms, 36 k-points, bands at 4 k-points): 11 s on 16 vCPUs (AMD EPYC).", "Our DFT code, r²SCAN DFPT Γ-point phonons, permittivity and Born charges with their ground state (50 atoms, 15 k-points, further k-points of its own for the field's response): 4.7 min on 16 vCPUs (Intel Xeon).", "pydefect, finite-size charge corrections, 30 runs: 2 to 3 s each on 4 vCPUs (AMD EPYC), summing to 75 s.", "Its runs, timed or not, include those on the perfect crystal, and any on an element, but not those behind its hull of competing phases."]}}